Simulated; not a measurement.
{"formula": "Sr2FeIr2", "space_group": "Immm", "property": "Bader charges", "method": {"name": "r²SCAN, with Bader's analysis of the density", "program": "our DFT code", "known_error": "In our tests on over 100 crystals, our DFT code's and VASP's mean charges of an element differed by 0.01 e in the median, and by about 0.3 e at most, in perchlorates, where our DFT code's match a calculation with all the electrons."}, "notes": ["A Bader charge is not an oxidation state: in a salt it's usually smaller, and in an alloy it also counts how the atoms share the space.", "Our own script averages the atoms' charges, and gives any maximum of the density on a bond between two like atoms of a non-metal or metalloid to those atoms.", "Electrons between the atoms, as in an electride, count as an atom's unless the density has a maximum there.", "The values leave out spin–orbit coupling.", "The remaining notes are on the crystal's structure and ground state.", "r²SCAN puts the magnetic metals Cr, Fe and Co too low in energy beside many of their compounds, so one that has been made can seem unstable, most of all where that element is among its competing phases.", "r²SCAN can give a metal moments that are too large, or that the real one lacks, and can choose the wrong order."], "structure": {"cell": {"a": 4.26, "b": 5.377, "c": 9.751}, "sites": [["Sr", "4i", 0, 0, 0.3007], ["Fe", "2b", 0, 0.5, 0.5], ["Ir", "4g", 0, 0.2595, 0]], "relaxed_in": "r²SCAN", "starting_structure": "a calculated one from the Alexandria database"}, "values": {"mean_charges_e": {"Sr": 1.29, "Fe": 0.16, "Ir": -1.37}, "mean_basin_volumes_Å3": {"Sr": 18.8, "Fe": 18.4, "Ir": 27.9}}, "ground_state": {"method": "r²SCAN", "program": "our DFT code", "energy_above_hull_meV_per_atom": 77, "magnetic_order": "ferrimagnetic"}, "run_times": {"this_property": ["Our DFT code, r²SCAN single point with Bader charges (10 atoms, 432 k-points, spin-polarised): 1.8 min on 16 vCPUs (Intel Xeon)."]}}